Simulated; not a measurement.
{"formula": "CH4NaO7P2Sm", "space_group": "P2_1/c", "property": "Bader charges", "method": {"name": "r²SCAN+rVV10, with Bader's analysis of the density", "program": "our DFT code", "known_error": "In our tests on ten compounds of lanthanides with 4f in the core, our DFT code's charge on the lanthanide was 0.03 to 0.08 e higher than VASP's, and no other element's differed by more."}, "notes": ["Sites are numbered by element in the order of the structure's list, and are given only where an element's atoms differ by 0.05 e or more.", "A Bader charge is not an oxidation state: in a salt it's usually smaller, and in an alloy it also counts how the atoms share the space.", "Our own script averages the atoms' charges, and gives any maximum of the density on a bond between two like atoms of a non-metal or metalloid to those atoms.", "The remaining notes are on the crystal's structure and ground state.", "Sm is calculated as trivalent, with its 4f electrons held in the core, so their moment and levels are left out. Its PAW file is pslibrary's, regenerated with an added f projector that was set by agreement with VASP.", "Sm's empty 4f level may really lie below the conduction band, and narrow the gap.", "The gap in r²SCAN+rVV10 is usually too narrow, unless a real 4f level lies inside it."], "structure": {"cell": {"a": 6.662, "b": 14.883, "c": 6.66, "beta": 90.45}, "sites": [["Na", "4e", 0.1905, 0.0307, 0.135], ["Sm", "4e", 0.3258, 0.5969, 0.1052], ["H", "4e", -0.0032, 0.1955, 0.2498], ["H", "4e", 0.1443, 0.7095, 0.4353], ["H", "4e", 0.1843, 0.2074, 0.8935], ["H", "4e", 0.317, 0.2462, 0.6813], ["C", "4e", 0.291, 0.1879, 0.7772], ["P", "4e", 0.175, 0.0998, 0.6326], ["P", "4e", 0.4702, 0.6598, 0.6066], ["O", "4e", 0.0083, 0.6391, 0.9702], ["O", "4e", 0.0707, 0.6637, 0.3579], ["O", "4e", 0.1319, 0.0208, 0.7744], ["O", "4e", 0.3253, 0.0631, 0.4759], ["O", "4e", 0.3587, 0.598, 0.749], ["O", "4e", 0.3621, 0.7494, 0.5711], ["O", "4e", 0.4873, 0.113, 0.0937]], "relaxed_in": "r²SCAN+rVV10", "starting_structure": "a measured one from the Crystallography Open Database"}, "values": {"mean_charges_e": {"Na": 0.9, "Sm": 2.33, "H": 0.35, "C": -1.37, "P": 3.69, "O": -1.52}, "charges_of_unlike_sites_e": {"H1": 0.6, "H2": 0.64, "H3": 0.07, "H4": 0.08, "O1": -1.56, "O2": -1.25, "O3": -1.57, "O4": -1.56, "O5": -1.56, "O6": -1.55, "O7": -1.57}, "mean_basin_volumes_Å3": {"Na": 8.5, "Sm": 14.8, "H": 3.5, "C": 12.2, "P": 3.3, "O": 15.6}}, "ground_state": {"method": "r²SCAN+rVV10", "program": "our DFT code", "energy_above_hull_meV_per_atom": 59, "magnetic_order_without_4f_moments": "none"}, "run_times": {"this_property": ["Our DFT code, r²SCAN+rVV10 single point with Bader charges (64 atoms, 64 k-points): 52 s on 16 vCPUs (AMD EPYC)."]}}